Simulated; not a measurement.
{"formula": "BN", "space_group": "P6_3/mmc", "property": "point defect", "of": {"defect": "K on B's site"}, "method": {"name": "HSE06 supercell at one k-point, with the atoms relaxed from where r²SCAN+rVV10 left them after a search in PBEsol, and corrected for its size, with r²SCAN+rVV10's changes of energy in a larger supercell of 200 atoms", "program": "VASP 6.6.1, with our DFT code for the band gap and the permittivities, and pydefect 0.10.1 for the correction", "known_error": "This sort of defect wasn't checked systematically, but donors' levels deeper than 0.1 eV were 0.3 eV from measured ones on average, and anion vacancies' 0.5 eV; those tests had no larger supercell and no relaxation in the hybrid. This method failed a later check on impurities of many sorts, though it would have passed without the cases in Ge. It missed 11 of 52 measured levels, and we allowed at most a fifth. With each missed one put at a band edge, it was off by 17% of the gap on average, and a guess of mid-gap by 24%. That leaves out 54 more, which it hadn't settled or hadn't been run for. Of the 33 in hosts other than Ge it missed 2, and was off by 9%, against that guess's 24%."}, "notes": ["Charges from +4 to −2 were calculated, in a supercell of 96 atoms whose images lie 9.9 Å apart. There, at one mean-value k-point, away from Γ, VASP relaxed 24 defect structures with PBEsol, and then, with r²SCAN+rVV10, the best at each charge that the defect held. A relaxation stops, often at its first step in the second functional, once it is predicted to gain under 4 meV more in the first or 8 meV in the second, and that gain is counted. One that runs out of steps may have up to 50 meV left. The size correction (after Kumagai and Oba) uses a static permittivity of 3.2 to 6.3 by axis.", "Each charge's spin was chosen at a k-point that splits degenerate levels, and in PBEsol unless another came close there, so a higher one may be the true one. Only the nearest neighbours are listed, so longer bonds may be left out.", "The remaining notes are on the crystal's structure and ground state.", "The gap in r²SCAN+rVV10 is typically 20 to 30% too narrow, by our tests."], "caution": "Some of these results are doubtful; see the notes after them.", "values": {"host_band_gap_eV": 5.52, "stable_charges": [1, 0, -1, -2], "further_charges_may_be_stable": true, "transition_levels": [{"charges": "+1/0", "above_valence_band_eV": 0.5, "below_conduction_band_eV": 5.02}, {"charges": "0/-1", "above_valence_band_eV": 2.25, "below_conduction_band_eV": 3.27}, {"charges": "-1/-2", "above_valence_band_eV": 3.6, "below_conduction_band_eV": 1.92}], "capture_of_a_carrier": {"charge_before": 0, "captures": "electron", "zero_phonon_line_eV": 3.27, "relaxation_energy_eV": 1.05, "mean_phonon_energy_meV": 80, "huang_rhys_factor": null, "classical_barrier_to_nonradiative_capture_eV": 1.18, "emission_peak_if_radiative_eV": 2.22, "emission_width_at_300_K_eV": 0.71}}, "structure": {"cell": {"a": 2.501, "c": 6.526}, "sites": [["B", "2c", "1/3", "2/3", 0.25], ["N", "2d", "1/3", "2/3", 0.75]], "relaxed_in": "r²SCAN+rVV10", "starting_structure": "a measured one from the Crystallography Open Database"}, "ground_state": {"method": "r²SCAN+rVV10", "program": "our DFT code", "energy_above_hull_meV_per_atom": 0, "magnetic_order": "none"}, "notes_on_the_results": {"notes": ["VASP then relaxed the perfect cell and six of the defect's structures in HSE06, on the same lattice but without dispersion forces. The perfect cell's atoms hardly moved. The valence-band top is the perfect cell's highest level, moved by r²SCAN's step from its k-point to the true top, and the gap of 5.5 eV is HSE06's by our DFT code.", "With r²SCAN+rVV10, VASP also relaxed the states that are stable or nearly so in a larger supercell, of 200 atoms whose images lie 12.5 Å apart, and corrected them likewise. That changed their energies by −0.08 eV at +1, −0.04 eV at 0, +0.01 eV at −1 and +0.08 eV at −2. HSE06 wasn't run in that cell, and its energies at those charges are given the same changes. A still larger cell might move a level by up to as much again, either way.", "As the Fermi level rises through the gap, the defect's charge goes from +1 to 0, then −1, then −2. (+1/0) lies 0.50 eV above the valence-band top and 5.02 eV below the conduction-band bottom. (0/−1) lies 2.25 eV above the valence-band top and 3.27 eV below the conduction-band bottom. (−1/−2) lies 3.60 eV above the valence-band top and 1.92 eV below the conduction-band bottom.", "Counting from the valence-band top, the study from r²SCAN+rVV10's energies, in the same gap, has (+1/0) at 0.51 eV; (0/−1) at 2.38 eV; (−1/−2) at 3.83 eV.", "At a charge of −2, it has 7 N at 2.60 to 3.18 Å and 9 B at 2.92 to 2.96 Å, where B had 6 N at 1.44 to 2.89 Å and 6 B at 2.50 Å, and lies 0.9 Å off the site, and 3 N atoms have moved 1.1 Å off their sites. At a charge of −1, with one unpaired electron and 82% of the atoms' spin on two N, it has 8 N at 2.55 to 3.08 Å and 7 B at 2.57 to 3.08 Å, where B had 5 N at 1.44 to 2.89 Å and 4 B at 2.50 Å, and lies 1.5 Å off the site, and one N atom has moved 1.3 Å off its site. At a charge of 0, with two unpaired electrons and 84% of the atoms' spin on three N, it has 4 N at 2.49 to 2.52 Å and 6 B at 2.67 to 3.03 Å, where B had 3 N at 1.44 Å and 3 B at 2.50 Å, and lies 1.4 Å off the site. At a charge of +1, with three unpaired electrons and 75% of the atoms' spin on three N, it has 4 N at 2.51 to 2.55 Å and 9 B at 2.75 to 3.02 Å, where B had 3 N at 1.44 Å and 6 B at 2.50 Å, and lies 1.3 Å off the site, and 4 N atoms have moved 0.5 to 0.7 Å off their sites.", "At a charge of +2 the run of a structure that isn't among the stable ones in r²SCAN didn't finish soundly, and is left out.", "The defect's own relaxation in HSE06 gained 0.10 eV at +1, 0.03 eV at 0, 0.03 eV at −1 and 0.03 eV at −2.", "At a charge of 0 the defect can capture an electron from the conduction-band bottom, which frees 3.27 eV. The atoms then move, by 6.2 amu^½ Å in mass-weighted distance, and give 1.05 eV to phonons, so the emission peaks at 2.22 eV. Of that relaxation, 0.19 eV is the correction for the cell's size, mostly for the ions' polarisation beyond it. The motion and its forces are only those within the cell. By the forces that set off that motion, the phonons' mean energy is 80 meV, and so the Huang–Rhys factor is 13. That makes the band 0.68 eV wide at half its height in the cold, and 0.71 eV at 300 K. The two states' parabolas cross 1.2 eV up, which is the classical barrier to capture without light. Any error in HSE06's gap passes into these energies. Stiff modes rule the phonons' mean energy, and far softer ones the atoms' motion, so that Huang–Rhys factor can't be trusted. In our one test, HSE06 put the emission of C in GaN 0.6 eV too low.", "HSE06 often makes so wide a gap too narrow, by a few tenths of an eV or, in the widest, by over 2 eV, so levels may lie further from one edge or both than is given, and one just inside the true gap may be missed.", "The functionals r²SCAN+rVV10, HSE06 and DD-RSH-CAM agree that this defect can turn positive (a donor level) or negative (an acceptor level), and that it is stable at a charge of +1, 0, −1 and −2. A level counts here however deep it is, and needn't dope the crystal. Further charges may be stable in HSE06. Of the levels that can be compared, (+1/0) differs most: r²SCAN+rVV10, HSE06 and DD-RSH-CAM put it 9%, 9% and 23% of the way up their gaps, and differ by 14% of the gap. These results aren't independent: each hybrid starts from r²SCAN+rVV10's structures and spins and tries no other charge, and r²SCAN+rVV10 takes HSE06's band edges.", "Across a series of dopants on B's site in this crystal, r²SCAN+rVV10, HSE06 and DD-RSH-CAM mostly agree on the trend of the levels that all three give as values. Among 12 dopants, 66 pairs of those levels have the same charges and lie at least 5% of the gap apart in some functional, and all three put 54 of these pairs in the same order. That leaves out any level that one of them doesn't settle, on which they may agree less. On whether a dopant can turn positive, negative, both or neither anywhere in the gap, they agree for 9 of the 9 whose stable charges all three give."]}, "run_times": {"this_property": ["Our DFT code, r²SCAN single point, 2 runs (4 atoms): 3 s (324 k-points) and 7 s (1,350 k-points) on 4 vCPUs.", "Our DFT code, r²SCAN single point with band energies, 4 runs (4 atoms): from 2 s (720 k-points, bands at 4 k-points) to 4 s (324 k-points, bands at 140 k-points) on 4 vCPUs, summing to 12 s.", "Our DFT code, HSE06 single point with band energies (4 atoms, 192 k-points, bands at 6 k-points): 12 s on 16 vCPUs (AMD EPYC).", "Our DFT code, r²SCAN DFPT Γ-point phonons, permittivity and Born charges with their ground state (4 atoms, 324 k-points, further k-points of its own for the field's response): 8 s on 4 vCPUs (Intel Xeon 6975P-C).", "pydefect, finite-size charge corrections, 43 runs: 2 to 6 s each on 4 vCPUs, summing to 2.1 min.", "Its runs, timed or not, include those on the perfect crystal, and the semilocal search for the defect's structures."]}}